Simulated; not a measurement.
{"formula": "Ca4Mn3AlO10", "space_group": "Pm", "property": "Bader charges", "method": {"name": "r²SCAN+U (U = 1.7 eV on Mn), with Bader's analysis of the density", "program": "our DFT code", "known_error": "In our tests on over 100 crystals, our DFT code's and VASP's mean charges of an element differed by 0.01 e in the median, and by about 0.3 e at most, in perchlorates, where our DFT code's match a calculation with all the electrons."}, "notes": ["Sites are numbered by element in the order of the structure's list, and are given only where an element's atoms differ by 0.05 e or more.", "A Bader charge is not an oxidation state: in a salt it's usually smaller, and in an alloy it also counts how the atoms share the space.", "Our own script averages the atoms' charges, and gives any maximum of the density on a bond between two like atoms of a non-metal or metalloid to those atoms.", "The remaining notes are on the crystal's structure and ground state.", "In our tests on oxides, the gap in r²SCAN with a U missed measured ones by 0.5 eV on average, and was about as often too wide as too narrow.", "r²SCAN+U can choose the wrong magnetic order, or give one to a crystal that really has none."], "caution": "The crystal's structure or ground state is in some doubt; see the notes after the results.", "structure": {"cell": {"a": 7.429, "b": 7.506, "c": 7.768, "beta": 92.02}, "sites": [["Ca", "2c", 0, 0.2299, 0], ["Ca", "2c", 0.0445, 0.2369, 0.4438], ["Ca", "2c", 0.5265, 0.2323, 0.5006], ["Ca", "2c", 0.5318, 0.2365, 0.9606], ["Mn", "1a", 0.2897, 0, 0.2351], ["Mn", "1a", 0.284, 0, 0.737], ["Mn", "1a", 0.7662, 0, 0.2352], ["Mn", "1a", 0.7837, 0, 0.7386], ["Mn", "1b", 0.2754, 0.5, 0.1903], ["Mn", "1b", 0.7474, 0.5, 0.241], ["Al", "1b", 0.223, 0.5, 0.7453], ["Al", "1b", 0.8065, 0.5, 0.6832], ["O", "1a", 0.0287, 0, 0.2116], ["O", "1a", 0.0352, 0, 0.7715], ["O", "1a", 0.2668, 0, 0.4836], ["O", "1a", 0.3256, 0, -0.0073], ["O", "1a", 0.5353, 0, 0.7121], ["O", "1a", 0.7457, 0, -0.0083], ["O", "1a", 0.7883, 0, 0.4852], ["O", "1b", 0.0176, 0.5, 0.259], ["O", "1b", 0.028, 0.5, 0.6092], ["O", "1b", 0.1477, 0.5, 0.9548], ["O", "1b", 0.5161, 0.5, 0.1092], ["O", "1b", 0.6671, 0.5, 0.4932], ["O", "2c", 0.3051, 0.2553, 0.2606], ["O", "2c", 0.33, 0.2969, 0.7116], ["O", "2c", 0.7502, 0.2505, 0.2306], ["O", "2c", 0.7729, 0.2979, 0.7889]], "relaxed_in": "r²SCAN+U (U = 1.7 eV on Mn)", "starting_structure": "a calculated one from the Materials Project"}, "values": {"mean_charges_e": {"Ca": 1.59, "Mn": 1.76, "Al": 2.55, "O": -1.42}, "charges_of_unlike_sites_e": {"Mn1": 1.68, "Mn2": 1.84, "Mn3": 1.69, "Mn4": 1.83, "Mn5": 1.76, "Mn6": 1.77, "O1": -1.37, "O2": -1.31, "O3": -1.33, "O4": -1.34, "O5": -1.28, "O6": -1.32, "O7": -1.36, "O8": -1.33, "O9": -1.69, "O10": -1.56, "O11": -1.28, "O12": -1.56, "O13": -1.33, "O14": -1.59, "O15": -1.32, "O16": -1.59}, "mean_basin_volumes_Å3": {"Ca": 11.8, "Mn": 8.9, "Al": 3.5, "O": 13.9}}, "ground_state": {"method": "r²SCAN+U", "program": "our DFT code", "energy_above_hull_meV_per_atom": 68, "magnetic_order": "ferrimagnetic"}, "notes_on_the_results": {"notes": ["The remaining notes are on the crystal's structure and ground state.", "In rougher runs, whose k-points may differ, another magnetic order lies only 1.9 meV per Mn above the one that is given, and has a gap in r²SCAN+U that is about 0.3 eV wider."]}, "run_times": {"this_property": ["Our DFT code, r²SCAN+U single point with Bader charges (36 atoms, 96 k-points, spin-polarised): 1.8 min on 16 vCPUs (AMD EPYC)."]}}